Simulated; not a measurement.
{"formula": "MgHg2Se3", "space_group": "Imm2", "property": "self-trapping of a carrier as a small polaron", "of": {"carrier": "electron"}, "method": {"name": "r²SCAN+rVV10 supercell at one k-point, searched from several distortions in PBEsol, with the carrier's self-interaction avoided by taking its energy from an orbital of the distorted, neutral cell and its forces from a run with a twentieth of it", "program": "VASP 6.6.1, with our DFT code for the permittivities", "known_error": "In 34 cases in oxides and halides, of which only three were free holes, it agreed with measurement on whether a carrier traps itself."}, "notes": ["A starting distortion around a single atom was calculated for Hg, and for no other element.", "The values leave out spin–orbit coupling."], "caution": "The crystal's structure or ground state is in some doubt; see the notes after the results.", "structure": {"cell": {"a": 4.314, "b": 12.865, "c": 6.041}, "sites": [["Mg", "2a", 0, 0, 0], ["Hg", "4d", 0, 0.3343, 0.0058], ["Se", "2b", 0, 0.5, 0.2712], ["Se", "4d", 0, 0.1619, 0.2479]], "relaxed_in": "r²SCAN+rVV10", "starting_structure": "a calculated one from the Alexandria database"}, "values": {"trapping_energy_eV": 0.0}, "ground_state": {"method": "r²SCAN+rVV10", "program": "our DFT code", "energy_above_hull_meV_per_atom": 36, "magnetic_order": "none"}, "notes_on_the_results": {"notes": ["The supercell has 48 atoms, and its images lie 10.5 Å apart. In that cell, at one mean-value k-point, away from Γ, VASP relaxed two starting distortions with PBEsol, in which none bound the electron, and then the likeliest of them with r²SCAN+rVV10. In r²SCAN+rVV10, at that k-point, the undistorted cell's lowest empty orbital is 62% on Se and 35% on Hg, counting only what lies within spheres about the atoms, which would miss much of it if it is s-like.", "No self-trapped electron was found. From the likeliest starting structure it spread too far to count as localised in both functionals, even when the forces that it exerts on the atoms were artificially increased. So the trapping energy is given as 0. A large polaron, wider than the cell, isn't ruled out.", "The remaining notes are on the crystal's structure and ground state.", "In r²SCAN+rVV10, a gap as narrow as this crystal's is often half the real one, or less."]}, "run_times": {"this_property": ["Our DFT code, r²SCAN single point, 2 runs (6 atoms): 7 s (72 k-points) and 12 s (240 k-points) on 4 vCPUs (Intel Xeon 6975P-C).", "Our DFT code, r²SCAN single point with band energies, 2 runs (6 atoms, 135 k-points): 13 s (bands at 4 k-points) and 34 s (bands at 136 k-points) on 4 vCPUs.", "Our DFT code, r²SCAN DFPT permittivity and Born charges with their ground state (6 atoms, 48 k-points): 3.3 min on 4 vCPUs (Intel Xeon 6975P-C).", "Our DFT code, r²SCAN DFPT Γ-point phonons with their ground state (6 atoms, 48 k-points): 7.2 min on 4 vCPUs (AMD EPYC).", "pydefect, finite-size charge corrections: 2 s on 4 vCPUs (AMD EPYC)."]}}